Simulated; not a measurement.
{"formula": "NaPaI4", "space_group": "C2/m", "property": "band gap", "method": {"name": "HSE06, without phonons or spin–orbit coupling", "program": "dft", "known_error": "We have no test on such magnets, and in our tests on four magnetic dioxides of actinides HSE06 missed the measured gap by 0.3 eV on average."}, "notes": ["The least direct gap is taken within one spin.", "Spin–orbit coupling, which is left out, splits a partly filled f shell, and may change this gap markedly.", "Coordinates of k are in the reciprocal axes of the conventional cell.", "The remaining notes are on the crystal's structure and ground state.", "Few compounds of Pa have been made, so a missing competing phase is likelier than usual.", "A partly filled 5f shell has several states in r²SCAN, and a calculation can end in one that is up to 0.1 eV per atom above the lowest, with another gap and another ranking of the magnetic orders.", "r²SCAN puts the filled 5f levels of protactinium too high and the empty ones too low, so the real gap may be much wider than r²SCAN's, as it was by 1.5 to 2 eV in our tests of three dioxides.", "r²SCAN+rVV10 can choose the wrong magnetic order, or give one to a crystal that really has none."], "caution": "The crystal's structure or ground state is in some doubt; see the notes after the results.", "values": {"band_gap_eV": 0.98, "gap_type": "indirect, but nearly direct", "valence_top_at": "zone-boundary point k = (0.5, 0.5, 0)", "conduction_bottom_at": "zone-boundary point k = (0.5, 0.5, −0.5)", "least_direct_gap_eV": 1.0, "least_direct_gap_at": "zone-boundary point k = (0.5, 0.5, −0.5)", "band_gap_with_spin_orbit_eV": null}, "structure": {"cell": {"a": 16.019, "b": 4.229, "c": 7.879, "beta": 117.39}, "sites": [["Na", "2a", 0, 0, 0], ["Pa", "2d", 0, 0.5, 0.5], ["I", "4i", 0.1342, 0, 0.7946], ["I", "4i", 0.3735, 0, 0.6991]], "relaxed_in": "r²SCAN+rVV10", "starting_structure": "a calculated one from the Alexandria database"}, "ground_state": {"method": "r²SCAN+rVV10", "program": "dft", "energy_above_hull_meV_per_atom": 48, "band_gap_eV": 0.61, "band_gap_with_spin_orbit_eV": 0.51, "magnetic_order": "ferromagnetic", "kind_of_order_is_decided_in_this_method": false}, "notes_on_the_results": {"notes": ["Both edges belong to the majority spin.", "HSE06 with spin–orbit coupling isn't set up here for magnets. The change that the coupling makes in r²SCAN+rVV10 would leave a gap of 0.88 eV, but what it does to this partly filled shell there needn't hold in HSE06.", "The remaining notes are on the crystal's structure and ground state.", "The ground state's moments on protactinium are the spins alone, without the orbital moments that spin–orbit coupling brings. The real moments on protactinium, and their order, may be quite different, or they may vanish.", "The magnetic order is undecided, since the lowest states are too close to rank with confidence."]}, "run_times": {"this_property": ["HSE06 single point with band energies, 2 runs (6 atoms, 36 k-points, bands at 7 k-points, spin-polarised): 4.0 to 4.9 min each on 16 vCPUs (Intel Xeon).", "PBEsol+U single point, 2 runs (6 atoms, 12 k-points, spin-polarised): 14 to 17 s each on 4 vCPUs (Intel Xeon).", "PBEsol+U search for the lowest filling of the orbitals (6 atoms, 12 k-points, spin-polarised, light settings): 14 s on 4 vCPUs (Intel Xeon).", "Together these used 2.4 vCPU-hours."]}}